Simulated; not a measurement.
{"subject": "A step of wet etching: the Si–O bond of Si(OH)₂F–OSi(OH)₃, attacked in water by OH⁻, with 2 further water molecules", "context": "The cluster is a free molecule that stands for one site of SiO₂, with no lattice to hold it. The etchant is met in TMAH, KOH and ammonia baths. Clusters and etchants are crossed systematically, so this needn't be a workable etch, and one step's rate isn't a film's etch rate.", "cluster_smiles": "O[Si](O)(O)[O:2][Si:1](O)(O)F", "etchant_smiles": "[OH-:3]", "numbered_atoms": "1 is the centre, 2 leaves it, and 3 or an atom like it attacks. Protons on N, O, S and halogens are free to move, so the names are of the starting forms.", "total_charge": -1, "method": {"search": "A learned potential (OrbMol-v2), with a correction for the solvent that we fitted to DFT, searched at random for the complexes, intermediates and saddles, with protons passing directly or by way of the other molecules. It kept only paths on which the named etchant breaks the named bond, though a water may bind the centre too, and which leave the cluster's other bonds whole. So an attack by another of the molecules, on another bond or on a capping group may be faster. Most of that search ran on a quicker network that we taught to copy the potential, which then refined the lowest. All structures are closed shells, so no path by way of radicals, or of the solid's own electrons and holes, was searched.", "structures_and_vibrations": "B3LYP-D4 in PySCF, in a C-PCM continuum of water with SMD's radii (but at least 2 Å for metals), then converged the lowest candidates, followed each saddle downhill to both its ends by relaxations in short steps, and gave the vibrations, by differences of its forces. Its basis is def2-SVP on H to F, and def2-TZVP on heavier atoms without the main groups' f functions, with diffuse functions on N, chalcogens and halogens. Every structure, vibration and energy here is from DFT or beyond. ", "energies": "Final energies are single points by PySCF, in the def2-TZVPD basis with density fitting, in SMD's continuum of water at 25 °C, with SMD18's radii for Br and I and at least 2 Å for each metal. Elements past Kr have def2's scalar-relativistic core potentials, and there is no other relativity, no spin–orbit coupling and no counterpoise correction. The second continuum is C-PCM, with 1.2 times the van der Waals radii (1.32 Å for H, and at least 2.4 Å for metals) and no surface tensions. The values in a vacuum are on the same structures. There most ions with two or more negative charges don't bind their last electrons, which only the basis holds in. CCSD(T) is a composite estimate of its basis limit in a vacuum, with ωB97M-V's solvation energy added: Hartree–Fock in quadruple zeta, MP2's correlation extrapolated from triple and quadruple zeta (both by PySCF), and Psi4's DLPNO-CCSD(T) less its local MP2 in triple zeta, with its normal cut-offs, but for a tight one on pairs and looser ones on triples. The bases are jun-cc-pV(n+d)Z for H, B to F and Al to Cl, cc-pwCVnZ for the d block, and aug-cc-pwCVnZ less its highest diffuse shell for the heavier p block, with core potentials from Cu on. The d block's outer cores and the heavier p block's d shells are correlated, and other cores are frozen. On 14 small reactions of ours, the local approximation was 0.014 eV (0.6% of their mean size) from canonical CCSD(T) on average, and at most 0.04 eV (3%), and bound every complex a little too weakly.", "charges_and_bond_orders": "Charges, Wiberg's bond orders (both in intrinsic atomic orbitals) and frontier levels are ωB97M-V's in SMD. Atoms are numbered by their lines in that point's own structure, and angles are in degrees.", "free_energies": "A free energy adds to each method's energy the zero-point and thermal terms of a rigid rotor and harmonic oscillator, with Grimme's free-rotor entropy for soft modes, at 1 mol/L. Each state is the lowest arrangement that was found for it, with no symmetry number or entropy of conformers, so values are for one bond. Changes of conformer and of hydrogen bonds, the moves of protons away from an intermediate's centre or within the reactants' and products' complexes, and a metal's uptake of water are all taken to be fast.", "barriers_and_rates": "The barrier is the largest rise in free energy along the path, from the separate reactants, their complex, or any intermediate that is reached before that rise's top. B3LYP-D4, with estimated thermal terms, judges which minima off the path are so reached. But where such a minimum seemed deep enough to raise the barrier, and its way in lay within about 30 kJ/mol of that top, ωB97M-V at 25 °C settles it for all methods. Every method's barrier is along the path that is lowest by ωB97M-V, which needn't be its own lowest. Rates are Eyring's, with no tunnelling or recrossing. The continuum is that of pure water at 25 °C at every temperature, which is a rough stand-in for a hot or concentrated bath, and its own entropy is counted in the energy. Bringing molecules together costs a gas's entropy here, so a barrier from the separate reactants probably grows too fast with temperature, by roughly 15 kJ/mol in 100 K, and these rates give no reliable activation energy."}, "known_errors": "These calculations missed their check against measurements, in every method. On 31 measured rates of molecules in water, ωB97M-V's barriers are 13 kJ/mol (17%) off on average, which is over a hundredfold in rate. It orders 49 of 53 clearly different pairs of molecules' rates rightly, but its differences are about as far off as the measured ones are large. Against 19 etch rates of Si, Ge and their compounds, each taken as one site's barrier, it's 27 kJ/mol (30%) off, and orders only 16 of 21 clear pairs rightly, so it doesn't predict selectivities. Its 22 activation energies are 30 kJ/mol (51%) too low on average. No molecule tested an oxidation, fluoride's attack on Si, or any bond of Si or Ge but Si–O, and nothing tested HfO₂, ZrO₂, a low-k film or any III–V compound but AlN. For Si–O bonds, ωB97M-V's barriers are 13 kJ/mol (19%) too high on average for four methylsiloxanes with H₃O⁺ and OH⁻, but 30 (30%) too low against six etch rates of silica. Water's own path also runs in such a bath, so a barrier above water's doesn't mean that this etchant slows the step. In our own tests, three new searches in place of the one, with an earlier and less thorough way of following them up, moved 102 barriers by 4 kJ/mol (6%) on average, 13 of them by over 10, and by at most 26. Converging and vibrating the structures again in a triple-zeta basis on every atom moved 21 smaller cases' barriers by 1.2 kJ/mol (1.4%) on average, and by at most 4. The forces leave out the grid's response. Adding it, on a finer grid, moved 34 structures' free energies by 0.3 kJ/mol on average (0.4% of a typical barrier), and by at most 3.", "separate_reactants": {"about": "The zero of every level is the cluster alone at 1 mol/L, and the etchant together with its waters at 1 mol/L, each in the continuum.", "cluster": {"centre": "Si6", "centre's_charge": 2.04, "centre's_neighbours": [{"atoms": "Si6–O5", "group": "O(Si), which leaves", "length_ang": 1.609, "bond_order": 0.73, "charge": -1.03, "hydrogen_bonds_accepted": 0}, {"atoms": "Si6–O7", "group": "OH", "length_ang": 1.621, "bond_order": 0.78, "charge": -0.91, "hydrogen_bonds_accepted": 0, "angle_from_the_leaving_atom": 114}, {"atoms": "Si6–O8", "group": "OH", "length_ang": 1.618, "bond_order": 0.78, "charge": -0.91, "hydrogen_bonds_accepted": 0, "angle_from_the_leaving_atom": 109}, {"atoms": "Si6–F9", "group": "F", "length_ang": 1.608, "bond_order": 0.63, "charge": -0.58, "hydrogen_bonds_accepted": 0, "angle_from_the_leaving_atom": 106}], "highest_filled_eV": -11.588, "lowest_empty_eV": 0.46, "imaginary_modes_counted_as_real_per_cm": ["20i"]}, "etchant_with_its_waters": {"molecules": "OH⁻ + 2 H₂O", "highest_filled_eV": -9.597}}, "mechanism": "associative: the centre takes a new group, and the bond breaks afterwards", "lowest_path_found": [{"point": "the reactants' complex", "molecules": "Si₂H₄O₆F⁻ + 3 H₂O", "free_energy_at_25_C_kJ_per_mol": {"ωB97M-V": -45.3, "PBE0-D3(BJ)": -50.0, "r²SCAN-D4": -52.8, "LC-ωPBE-D3(BJ)": -40.6, "CCSD(T)": -43.9, "ωB97M-V in C-PCM": -56.7}, "energy_without_thermal_terms_by_ωB97M-V_kJ_per_mol": -127.4, "centre": "Si6", "centre's_charge": 1.93, "centre's_neighbours": [{"atoms": "Si6–O5", "group": "O(Si), which leaves", "length_ang": 1.646, "bond_order": 0.67, "charge": -1.04, "hydrogen_bonds_accepted": 0}, {"atoms": "Si6–O7", "group": "O", "length_ang": 1.577, "bond_order": 0.99, "charge": -1.09, "hydrogen_bonds_accepted": 2, "angle_from_the_leaving_atom": 113}, {"atoms": "Si6–O8", "group": "OH", "length_ang": 1.645, "bond_order": 0.73, "charge": -0.94, "hydrogen_bonds_accepted": 0, "angle_from_the_leaving_atom": 108}, {"atoms": "Si6–F9", "group": "F", "length_ang": 1.623, "bond_order": 0.59, "charge": -0.6, "hydrogen_bonds_accepted": 0, "angle_from_the_leaving_atom": 104}]}, {"point": "saddle 1", "what": "Between the two ends of its descents, Si6–O10 forms and H15 moves from O10 to O4.", "unstable_mode_per_cm": "351i", "that_mode_mostly_changes": ["O4–H15", "O10–H15"], "free_energy_at_25_C_kJ_per_mol": {"ωB97M-V": -10.6, "PBE0-D3(BJ)": -11.1, "r²SCAN-D4": -18.0, "LC-ωPBE-D3(BJ)": -7.7, "CCSD(T)": -5.1, "ωB97M-V in C-PCM": -18.0}, "energy_without_thermal_terms_by_ωB97M-V_kJ_per_mol": -93.3, "centre": "Si6", "centre's_charge": 1.93, "centre's_neighbours": [{"atoms": "Si6–O5", "group": "O(Si), which leaves", "length_ang": 1.651, "bond_order": 0.69, "charge": -1.04, "hydrogen_bonds_accepted": 0}, {"atoms": "Si6–O7", "group": "OH", "length_ang": 1.673, "bond_order": 0.69, "charge": -0.9, "hydrogen_bonds_accepted": 1, "angle_from_the_leaving_atom": 117}, {"atoms": "Si6–O8", "group": "OH", "length_ang": 1.661, "bond_order": 0.73, "charge": -0.91, "hydrogen_bonds_accepted": 0, "angle_from_the_leaving_atom": 120}, {"atoms": "Si6–F9", "group": "F", "length_ang": 1.676, "bond_order": 0.52, "charge": -0.65, "hydrogen_bonds_accepted": 0, "angle_from_the_leaving_atom": 95}, {"atoms": "Si6–O10", "group": "OH₂", "length_ang": 1.984, "bond_order": 0.36, "charge": -0.78, "hydrogen_bonds_accepted": 0, "angle_from_the_leaving_atom": 87}], "other_changing_bonds": [{"atoms": "O4–H15", "length_ang": 1.324, "bond_order": 0.32}, {"atoms": "O10–H15", "length_ang": 1.122, "bond_order": 0.51}]}, {"point": "intermediate 1", "what": "an adduct", "molecules": "Si₂H₆O₇F⁻ + 2 H₂O", "free_energy_at_25_C_kJ_per_mol": {"ωB97M-V": -53.8, "PBE0-D3(BJ)": -47.4, "r²SCAN-D4": -51.8, "LC-ωPBE-D3(BJ)": -48.0, "CCSD(T)": -51.2, "ωB97M-V in C-PCM": -68.8}, "energy_without_thermal_terms_by_ωB97M-V_kJ_per_mol": -138.4, "centre": "Si6", "centre's_charge": 1.91, "centre's_neighbours": [{"atoms": "Si6–O5", "group": "O(Si), which leaves", "length_ang": 1.713, "bond_order": 0.56, "charge": -1.05, "hydrogen_bonds_accepted": 0}, {"atoms": "Si6–O7", "group": "OH", "length_ang": 1.692, "bond_order": 0.67, "charge": -0.89, "hydrogen_bonds_accepted": 1, "angle_from_the_leaving_atom": 90}, {"atoms": "Si6–O8", "group": "OH", "length_ang": 1.691, "bond_order": 0.67, "charge": -0.9, "hydrogen_bonds_accepted": 1, "angle_from_the_leaving_atom": 92}, {"atoms": "Si6–F9", "group": "F", "length_ang": 1.756, "bond_order": 0.47, "charge": -0.67, "hydrogen_bonds_accepted": 0, "angle_from_the_leaving_atom": 178}, {"atoms": "Si6–O10", "group": "OH", "length_ang": 1.692, "bond_order": 0.67, "charge": -0.89, "hydrogen_bonds_accepted": 1, "angle_from_the_leaving_atom": 90}]}, {"point": "saddle 2", "what": "Between the two ends of its descents, Si6–O5 breaks.", "unstable_mode_per_cm": "128i", "that_mode_mostly_changes": ["O5–Si6"], "free_energy_at_25_C_kJ_per_mol": {"ωB97M-V": -11.7, "PBE0-D3(BJ)": -9.1, "r²SCAN-D4": -15.0, "LC-ωPBE-D3(BJ)": -3.9, "CCSD(T)": -8.5, "ωB97M-V in C-PCM": -23.9}, "energy_without_thermal_terms_by_ωB97M-V_kJ_per_mol": -92.8, "centre": "Si6", "centre's_charge": 1.94, "centre's_neighbours": [{"atoms": "Si6–O5", "group": "O(Si), which leaves", "length_ang": 2.336, "bond_order": 0.21, "charge": -1.07, "hydrogen_bonds_accepted": 1}, {"atoms": "Si6–O7", "group": "OH", "length_ang": 1.639, "bond_order": 0.76, "charge": -0.93, "hydrogen_bonds_accepted": 0, "angle_from_the_leaving_atom": 87}, {"atoms": "Si6–O8", "group": "OH", "length_ang": 1.652, "bond_order": 0.73, "charge": -0.93, "hydrogen_bonds_accepted": 0, "angle_from_the_leaving_atom": 79}, {"atoms": "Si6–F9", "group": "F", "length_ang": 1.649, "bond_order": 0.55, "charge": -0.63, "hydrogen_bonds_accepted": 0, "angle_from_the_leaving_atom": 175}, {"atoms": "Si6–O10", "group": "OH", "length_ang": 1.641, "bond_order": 0.75, "charge": -0.93, "hydrogen_bonds_accepted": 0, "angle_from_the_leaving_atom": 85}]}, {"point": "the products' complex", "molecules": "SiH₄O₄ + SiH₂O₃F⁻ + 2 H₂O", "free_energy_at_25_C_kJ_per_mol": {"ωB97M-V": -32.6, "PBE0-D3(BJ)": -37.5, "r²SCAN-D4": -40.9, "LC-ωPBE-D3(BJ)": -27.7, "CCSD(T)": -30.6, "ωB97M-V in C-PCM": -43.0}, "energy_without_thermal_terms_by_ωB97M-V_kJ_per_mol": -113.5, "centre": "Si6", "centre's_charge": 1.93, "centre's_neighbours": [{"atoms": "Si6–O5", "group": "OH(Si), which leaves", "length_ang": 3.557, "bond_order": 0, "charge": -0.96, "hydrogen_bonds_accepted": 0}, {"atoms": "Si6–O7", "group": "OH", "length_ang": 1.649, "bond_order": 0.72, "charge": -0.95, "hydrogen_bonds_accepted": 0}, {"atoms": "Si6–O8", "group": "OH", "length_ang": 1.645, "bond_order": 0.73, "charge": -0.95, "hydrogen_bonds_accepted": 0}, {"atoms": "Si6–F9", "group": "F", "length_ang": 1.627, "bond_order": 0.59, "charge": -0.61, "hydrogen_bonds_accepted": 0}, {"atoms": "Si6–O10", "group": "O", "length_ang": 1.582, "bond_order": 0.96, "charge": -1.08, "hydrogen_bonds_accepted": 2}]}], "barrier": {"at_25_C_kJ_per_mol": {"ωB97M-V": 42.1, "PBE0-D3(BJ)": 40.9, "r²SCAN-D4": 37.8, "LC-ωPBE-D3(BJ)": 44.1, "CCSD(T)": 42.7, "ωB97M-V in C-PCM": 44.9}, "range_over_the_methods_kJ_per_mol": 7.1, "that_range_as_percent_of_ωB97M-V's_barrier": 17, "by_ωB97M-V_it_runs": "from intermediate 1 to saddle 2", "its_parts_by_ωB97M-V_kJ_per_mol": {"energy_in_a_vacuum": 55.6, "the_continuum": -9.9, "zero_point_energy": -4.7, "thermal_enthalpy": -1.0, "minus_T_times_entropy": 2.1}, "the_same_rise_by_the_structures'_B3LYP-D4_kJ_per_mol": 36.1}, "rates": [{"celsius": 25, "barrier_by_ωB97M-V_kJ_per_mol": 42.1, "log10_of_the_rate_per_second_with_1_mol_per_L_of_etchant": {"ωB97M-V": 5.4, "PBE0-D3(BJ)": 5.6, "r²SCAN-D4": 6.2, "LC-ωPBE-D3(BJ)": 5.1, "CCSD(T)": 5.3, "ωB97M-V in C-PCM": 4.9}}, {"celsius": 80, "barrier_by_ωB97M-V_kJ_per_mol": 42.6, "log10_of_the_rate_per_second_with_1_mol_per_L_of_etchant": {"ωB97M-V": 6.6, "PBE0-D3(BJ)": 6.8, "r²SCAN-D4": 7.2, "LC-ωPBE-D3(BJ)": 6.3, "CCSD(T)": 6.5, "ωB97M-V in C-PCM": 6.2}}], "another_path": {"mechanism": "associative: the centre takes a new group, and the bond breaks afterwards", "points": ["the reactants' complex", {"point": "saddle 3", "what": "Between the two ends of its descents, Si6–O10 forms.", "unstable_mode_per_cm": "122i", "that_mode_mostly_changes": ["Si6–O10"], "free_energy_at_25_C_kJ_per_mol": {"ωB97M-V": -7.0, "PBE0-D3(BJ)": -4.4, "r²SCAN-D4": -10.3, "LC-ωPBE-D3(BJ)": -0.9, "CCSD(T)": -2.6, "ωB97M-V in C-PCM": -15.3}, "energy_without_thermal_terms_by_ωB97M-V_kJ_per_mol": -87.2, "centre": "Si6", "centre's_charge": 1.94, "centre's_neighbours": [{"atoms": "Si6–O5", "group": "O(Si), which leaves", "length_ang": 1.635, "bond_order": 0.71, "charge": -1.03, "hydrogen_bonds_accepted": 0}, {"atoms": "Si6–O7", "group": "OH", "length_ang": 1.634, "bond_order": 0.77, "charge": -0.94, "hydrogen_bonds_accepted": 0, "angle_from_the_leaving_atom": 118}, {"atoms": "Si6–O8", "group": "OH", "length_ang": 1.658, "bond_order": 0.72, "charge": -0.92, "hydrogen_bonds_accepted": 0, "angle_from_the_leaving_atom": 117}, {"atoms": "Si6–F9", "group": "F", "length_ang": 1.666, "bond_order": 0.54, "charge": -0.63, "hydrogen_bonds_accepted": 0, "angle_from_the_leaving_atom": 97}, {"atoms": "Si6–O10", "group": "OH₂", "length_ang": 2.196, "bond_order": 0.24, "charge": -0.75, "hydrogen_bonds_accepted": 0, "angle_from_the_leaving_atom": 86}]}, {"point": "intermediate 2", "what": "an adduct", "molecules": "Si₂H₆O₇F⁻ + 2 H₂O", "free_energy_at_25_C_kJ_per_mol": {"ωB97M-V": -9.9, "PBE0-D3(BJ)": -8.5, "r²SCAN-D4": -14.2, "LC-ωPBE-D3(BJ)": -5.7, "CCSD(T)": -5.6, "ωB97M-V in C-PCM": -17.9}, "energy_without_thermal_terms_by_ωB97M-V_kJ_per_mol": -89.3, "centre": "Si6", "centre's_charge": 1.93, "centre's_neighbours": [{"atoms": "Si6–O5", "group": "O(Si), which leaves", "length_ang": 1.648, "bond_order": 0.69, "charge": -1.04, "hydrogen_bonds_accepted": 0}, {"atoms": "Si6–O7", "group": "OH", "length_ang": 1.644, "bond_order": 0.75, "charge": -0.94, "hydrogen_bonds_accepted": 0, "angle_from_the_leaving_atom": 118}, {"atoms": "Si6–O8", "group": "OH", "length_ang": 1.666, "bond_order": 0.71, "charge": -0.92, "hydrogen_bonds_accepted": 0, "angle_from_the_leaving_atom": 119}, {"atoms": "Si6–F9", "group": "F", "length_ang": 1.684, "bond_order": 0.52, "charge": -0.64, "hydrogen_bonds_accepted": 0, "angle_from_the_leaving_atom": 95}, {"atoms": "Si6–O10", "group": "OH₂", "length_ang": 2.035, "bond_order": 0.32, "charge": -0.74, "hydrogen_bonds_accepted": 0, "angle_from_the_leaving_atom": 89}]}, {"point": "saddle 4", "what": "Between the two ends of its descents, H15 moves from O10 to O4.", "unstable_mode_per_cm": "534i", "that_mode_mostly_changes": ["O4–H15", "O10–H15"], "free_energy_at_25_C_kJ_per_mol": {"ωB97M-V": -14.8, "PBE0-D3(BJ)": -15.4, "r²SCAN-D4": -22.1, "LC-ωPBE-D3(BJ)": -13.3, "CCSD(T)": -10.2, "ωB97M-V in C-PCM": -22.5}, "energy_without_thermal_terms_by_ωB97M-V_kJ_per_mol": -91.1, "note": "By ωB97M-V, with the thermal terms, it lies under a neighbouring minimum, and so is no barrier from that side.", "centre": "Si6", "centre's_charge": 1.92, "centre's_neighbours": [{"atoms": "Si6–O5", "group": "O(Si), which leaves", "length_ang": 1.668, "bond_order": 0.67, "charge": -1.04, "hydrogen_bonds_accepted": 0}, {"atoms": "Si6–O7", "group": "OH", "length_ang": 1.675, "bond_order": 0.7, "charge": -0.93, "hydrogen_bonds_accepted": 0, "angle_from_the_leaving_atom": 117}, {"atoms": "Si6–O8", "group": "OH", "length_ang": 1.675, "bond_order": 0.71, "charge": -0.93, "hydrogen_bonds_accepted": 0, "angle_from_the_leaving_atom": 119}, {"atoms": "Si6–F9", "group": "F", "length_ang": 1.725, "bond_order": 0.49, "charge": -0.66, "hydrogen_bonds_accepted": 0, "angle_from_the_leaving_atom": 91}, {"atoms": "Si6–O10", "group": "OH₂", "length_ang": 1.845, "bond_order": 0.45, "charge": -0.79, "hydrogen_bonds_accepted": 0, "angle_from_the_leaving_atom": 92}], "other_changing_bonds": [{"atoms": "O4–H15", "length_ang": 1.284, "bond_order": 0.35}, {"atoms": "O10–H15", "length_ang": 1.15, "bond_order": 0.48}]}, "intermediate 1", "saddle 2", "the products' complex"], "barrier_at_25_C_kJ_per_mol": {"ωB97M-V": 42.1, "PBE0-D3(BJ)": 45.6, "r²SCAN-D4": 42.5, "LC-ωPBE-D3(BJ)": 44.1, "CCSD(T)": 42.7, "ωB97M-V in C-PCM": 44.9}}, "net_reaction": {"about": "That bond's reaction with the neutral reagent, between separate molecules in the continuum with no explicit water, each at 1 mol/L but for water, which is pure. Against eight measured equilibria, ωB97M-V's net reactions are 28 kJ/mol (109%) too favourable for the four in which HF replaces a borate's OH, and 6 (47%) off on average for the rest.", "smiles": "O + O[Si](O)(O)O[Si](O)(O)F >> O[Si](O)(O)F + O[Si](O)(O)O", "free_energy_at_25_C_kJ_per_mol": {"ωB97M-V": 1.9, "PBE0-D3(BJ)": 2.2, "r²SCAN-D4": 1.5, "LC-ωPBE-D3(BJ)": 3.6, "CCSD(T)": 3.9, "ωB97M-V in C-PCM": 2.9}, "energy_without_thermal_terms_by_ωB97M-V_kJ_per_mol": 19.5}, "starts_in_the_search": 11166, "series": ["Si–OSi(OH)₃, with OH or F on the centre, in which what changes is the number of F groups on the centre", "M(OH)₂F–OM(OH)₃, in which what changes is the element M", "Si(OH)₂F–OSi(OH)₃ with each etchant"], "structures_ang": {"the separate cluster": ["O -1.373 -2.008 1.056", "Si -1.193 -0.834 -0.059", "O -0.459 -1.336 -1.431", "O -2.723 -0.322 -0.278", "O -0.245 0.373 0.488", "Si 1.176 1.127 0.499", "O 1.483 1.993 -0.837", "O 2.341 0.025 0.709", "F 1.125 2.130 1.755", "H -0.593 -2.498 1.358", "H -0.848 -2.066 -1.935", "H -2.898 0.391 -0.910", "H 0.929 2.752 -1.075", "H 3.277 0.275 0.660"], "the reactants' complex": ["O 1.866 2.676 -1.476", "Si 1.019 1.613 -0.558", "O 1.712 1.539 0.916", "O -0.483 2.247 -0.537", "O 1.008 0.130 -1.239", "Si 0.305 -1.357 -1.199", "O 0.205 -1.958 0.255", "O -1.104 -1.291 -2.047", "F 1.247 -2.253 -2.171", "O -2.521 0.460 -0.425", "O -1.886 -1.124 1.654", "O 1.749 -0.868 2.064", "H 2.833 2.645 -1.430", "H 1.758 0.653 1.377", "H -1.265 1.640 -0.476", "H -2.432 -0.061 0.420", "H -1.782 -0.714 -1.628", "H -3.442 0.759 -0.472", "H -1.530 -0.628 2.407", "H -1.079 -1.475 1.167", "H 1.194 -1.356 1.374", "H 2.626 -1.277 2.025"], "saddle 1": ["O 0.248 -1.863 1.702", "Si -0.539 -0.423 1.607", "O -1.122 -0.253 3.139", "O -1.646 -0.336 0.444", "O 0.561 0.774 1.312", "Si 1.122 1.608 0.002", "O 1.534 0.722 -1.355", "O 1.076 3.268 -0.011", "F 2.716 1.616 0.522", "O -0.760 1.653 -0.625", "O -1.268 -2.022 -1.604", "O 1.384 -2.153 -0.805", "H 0.748 -2.084 0.878", "H -1.740 0.474 3.299", "H -1.286 0.741 -0.237", "H 0.824 0.557 -1.991", "H 0.212 3.639 -0.238", "H -0.958 1.796 -1.563", "H -1.767 -2.838 -1.453", "H -1.482 -1.434 -0.825", "H 1.661 -1.235 -0.994", "H 0.483 -2.208 -1.205"], "intermediate 1": ["O 0.913 -2.548 -1.149", "Si 1.089 -0.918 -1.052", "O 1.317 -0.405 -2.595", "O 2.413 -0.549 -0.131", "O -0.204 -0.231 -0.399", "Si -0.748 0.750 0.896", "O -1.736 -0.514 1.435", "O 0.812 0.902 1.529", "F -1.356 1.751 2.204", "O -1.302 1.903 -0.212", "O -0.778 -3.077 0.969", "O 0.165 2.102 -2.562", "H 0.366 -2.896 -0.402", "H 0.995 0.522 -2.719", "H 2.137 0.018 0.624", "H -2.230 -0.311 2.243", "H 0.869 1.442 2.330", "H -1.686 2.691 0.198", "H -1.128 -2.173 1.166", "H -0.335 -3.356 1.784", "H 0.786 2.835 -2.434", "H -0.358 2.062 -1.723"], "saddle 2": ["O 0.657 2.171 1.155", "Si 0.101 0.646 1.407", "O 0.741 0.176 2.859", "O -1.542 0.638 1.679", "O 0.339 -0.346 0.187", "Si -0.744 -2.343 -0.357", "O -2.035 -1.765 0.471", "O 0.561 -2.922 0.474", "F -1.400 -3.815 -0.704", "O -0.535 -1.867 -1.914", "O 0.974 0.514 -2.138", "O 0.468 3.098 -1.405", "H 0.554 2.553 0.246", "H 1.697 0.275 2.980", "H -1.897 0.994 2.506", "H -1.968 -0.888 0.906", "H 1.121 -2.181 0.760", "H -0.050 -1.038 -2.100", "H 0.845 0.235 -1.168", "H 1.900 0.323 -2.352", "H -0.436 3.325 -1.672", "H 0.647 2.218 -1.820"], "the products' complex": ["O 0.482 3.745 0.191", "Si 0.167 2.136 0.205", "O 1.417 1.528 1.052", "O -1.273 1.809 0.960", "O 0.006 1.578 -1.305", "Si -1.673 -1.416 -0.374", "O -2.821 -0.331 0.100", "O -0.913 -2.036 0.947", "F -2.598 -2.649 -0.895", "O -0.692 -0.883 -1.495", "O 1.690 -1.154 1.055", "O 1.827 -1.604 -1.578", "H -0.161 4.334 -0.230", "H 1.540 0.544 1.089", "H -1.326 1.943 1.919", "H -2.431 0.505 0.438", "H 0.030 -1.774 1.071", "H -0.286 0.602 -1.422", "H 2.368 -1.564 1.613", "H 1.910 -1.394 0.112", "H 1.895 -2.532 -1.846", "H 0.842 -1.385 -1.607"], "saddle 3": ["O 1.515 -2.817 1.281", "Si 0.640 -1.420 1.149", "O 0.502 -0.872 2.710", "O -0.759 -1.528 0.401", "O 1.671 -0.434 0.325", "Si 1.697 0.797 -0.750", "O 0.725 2.078 -0.464", "O 2.263 0.467 -2.273", "F 3.090 1.528 -0.199", "O -0.083 -0.126 -1.644", "O -1.988 2.157 -0.512", "O -2.674 0.104 1.130", "H 1.105 -3.546 1.768", "H -0.175 -0.199 2.872", "H -0.477 -0.736 -0.926", "H -0.256 2.016 -0.574", "H 3.178 0.750 -2.419", "H 0.191 -0.708 -2.370", "H -2.366 1.972 -1.385", "H -2.300 1.409 0.064", "H -3.525 -0.319 0.947", "H -1.972 -0.572 0.867"], "intermediate 2": ["O 1.523 -2.828 1.244", "Si 0.654 -1.424 1.163", "O 0.491 -0.949 2.743", "O -0.739 -1.501 0.390", "O 1.673 -0.398 0.381", "Si 1.642 0.774 -0.778", "O 0.709 2.097 -0.497", "O 2.266 0.420 -2.283", "F 3.049 1.533 -0.250", "O -0.009 -0.112 -1.571", "O -2.026 2.175 -0.555", "O -2.665 0.132 1.128", "H 1.113 -3.573 1.708", "H -0.168 -0.262 2.923", "H -0.435 -0.735 -0.848", "H -0.271 2.043 -0.612", "H 3.179 0.721 -2.400", "H 0.220 -0.673 -2.328", "H -2.405 1.974 -1.424", "H -2.324 1.430 0.031", "H -3.514 -0.304 0.967", "H -1.962 -0.540 0.868"], "saddle 4": ["O 0.185 -1.800 2.265", "Si -0.285 -0.271 1.862", "O -0.614 0.336 3.359", "O -1.507 -0.205 0.819", "O 0.972 0.546 1.191", "Si 1.248 1.480 -0.163", "O 0.588 3.019 -0.166", "O 2.057 0.816 -1.470", "F 2.730 2.068 0.495", "O -0.315 0.915 -0.965", "O -1.939 -2.358 -0.722", "O -0.364 -1.213 -2.657", "H 0.358 -2.413 1.537", "H -0.904 1.258 3.407", "H -0.992 0.417 -0.179", "H 1.170 3.674 0.247", "H 3.015 0.942 -1.428", "H -0.201 0.210 -1.653", "H -1.860 -1.585 -0.097", "H -2.878 -2.408 -0.954", "H 0.469 -1.707 -2.699", "H -0.933 -1.720 -2.025"]}, "run_times": ["search by a learned potential (OrbMol-v2) plus a model of solvation, 3 runs (8 to 22 atoms): 110 to 2,381 s each on 16 vCPUs (AMD EPYC, Intel Xeon).", "convergence of saddles, with the descents to their ends, by B3LYP-D4 in C-PCM water, in PySCF, 4 runs (22 atoms): 213 to 510 s each on 8 vCPUs (AMD EPYC).", "relaxation of the lowest candidates by B3LYP-D4 in C-PCM water, in PySCF, 6 runs (14 to 22 atoms): 44 to 407 s each on 8 vCPUs (AMD EPYC).", "vibrations by B3LYP-D4 in C-PCM water, in PySCF, 9 runs (14 to 22 atoms): 184 to 947 s each on 16 vCPUs (AMD EPYC, Intel Xeon).", "relaxation of the lowest candidates by B3LYP-D4 in C-PCM water, in PySCF, 4 runs (3 to 9 atoms): 17 to 61 s each on 4 vCPUs (AMD EPYC).", "vibrations by B3LYP-D4 in C-PCM water, in PySCF, 4 runs (3 to 9 atoms): 7 to 67 s each on 4 vCPUs (AMD EPYC).", "search by a learned potential (OrbMol-v2) plus a model of solvation, 3 runs (3 to 9 atoms): 10 to 208 s each on 4 vCPUs (AMD EPYC).", "def2-TZVPD single points in PySCF, in four functionals in SMD water, and in ωB97M-V also in C-PCM and a vacuum, 13 runs (3 to 22 atoms): 18 to 848 s each on 4 vCPUs (AMD EPYC, Intel Xeon)."]}